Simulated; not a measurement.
{"reaction": "BH2(vinyl) → BH3 + C2H2", "what": "β-Hydride elimination from vinyl in vinylborane, in the gas", "ligands": {"vinyl": "vinyl"}, "about": "Each species is calculated as one uncharged molecule in vacuum, in its lowest form found, whatever its form in a real solid, liquid or vapour. Molecules are chosen to fill series, and some have never been made.", "series": ["β-Hydride elimination from vinyl in MH2(vinyl), in the gas", "β-Hydride elimination from X in BH2X, in the gas", "β-Hydride elimination from vinyl in B(vinyl)Z2, in the gas"], "method": {"program": "The DFT code, in Gaussian basis sets, with all electrons and scalar relativity (X2C).", "structures": "Shapes, conformers and spins were searched with the learned potential OrbMol-v2. The lowest few of each spin were then relaxed in PBE0-D3(BJ), which also gave the harmonic vibrations. That used x2c-TZVPPall on C and H, and the energies' basis on other atoms.", "energies": "Single points on those structures, each with a search for lower electronic states, in x2c-TZVPPall (quadruple zeta from K on) with added diffuse functions, and with no counterpoise correction. Open shells are unrestricted, and so is a singlet where that lowers it. Each species has the spin that is lowest in ωB97M-V, which is the main method. ωB97M(2) is a double hybrid.", "CCSD(T)": "On restricted Hartree–Fock orbitals, in x2c-TZVPPall, plus MP2's change on going to x2c-QZVPPall with added diffuse functions. Hf to Hg instead have cc-pwCVTZ-PP and cc-pwCVQZ-PP, with core potentials. The valence is correlated, with any shells just under it, and the rest is frozen. It isn't extrapolated to a complete basis.", "thermal_terms": "An ideal gas at 1 bar, of rigid rotors with PBE0-D3(BJ)'s unscaled harmonic vibrations. The entropy of modes under about 100 cm⁻¹ is damped by Grimme's formula. Only one conformer counts, so entropies and free energies of floppy molecules are rough. All the methods share these terms, and the spin–orbit shift.", "charges_and_bond_orders": "Intrinsic charges and spin populations come from the DFT code's own form of intrinsic atomic orbitals, and bond orders are Wiberg–Mayer indices in similar orbitals.", "spin_orbit_coupling": "Only degenerate radicals' first-order lowering is counted, from their PBE0 orbitals, or for a free atom from the DFT code's built-in PBE atom."}, "check_against_measurements": "This kind of step is unchecked, as the check had no such case. On 16 measured enthalpies of reductive elimination (of H2, CH4, SiH4 or a halogen, mostly from groups 13 and 14), ωB97M-V is off by a mean of 11 kJ/mol (3.7%), and passes the marks that were set beforehand.", "check_of_the_search": "Of 139 random reactions that were searched again, with 2.5 times the effort and other random starts, 0 of 263 species and 2 of 32 saddles came out over 4 kJ/mol lower. The largest fall in a barrier was 41 kJ/mol (13%). The reaction enthalpies moved by a mean of 0.1 kJ/mol (0.04%). That leaves out 1 whose repeat hadn't ended.", "products_less_reactants": {"enthalpy_at_298_K_kJ_per_mol": {"ωB97M-V": 206.9, "PBE0-D3(BJ)": 230.2, "r²SCAN-D4": 221.4, "ωB97M(2)": 202.8, "CCSD(T)": 198.3}, "agreement": "The 5 values agree on its sign. They span 32 kJ/mol, or 15% of ωB97M-V's.", "its_parts_kJ_per_mol": {"ωB97M-V electronic energy": 225.2, "spin–orbit shift": 0.0, "PBE0-D3(BJ) zero-point energy": -24.6, "heating to 298 K": 6.4}, "PBE0-D3(BJ)_entropy_at_298_K_J_per_mol_K": 123, "ωB97M-V_Gibbs_energy_at_1_bar_kJ_per_mol": {"298 K": 170, "500 K": 145, "700 K": 119}, "D3(BJ)_dispersion's_part_of_PBE0's_value_kJ_per_mol": 4.7}, "barrier": {"path": "One step, in the reactant's spin, in which a hydrogen moves from the ligand's β carbon to the centre, through a four-membered ring. No other mechanism was searched, and one may be faster.", "search": "It's the lowest found in 16 tries with the learned potential OrbMol-v2, refined in ωB97M-V. It was followed downhill to both sides in ωB97M-V too.", "check_against_measurements": "This reaction counts as unchecked, as the check had too few cases like it. A check on 9 measured activation energies (of β-hydride elimination from alkyls of B, Al and Ga, and of the decay of SiH4, Si2H6 and GeH4) missed its marks, as only 5 gave a saddle in PBE0. With ωB97M-V added for such saddles, 9 of the same cases give one, and ωB97M-V is off by a mean of 10 kJ/mol (6.3%), and most on Si2H6, whose saddle lies under its products. Its changes between like molecules are 83% off, and too few are clear for a verdict.", "notes": ["PBE0-D3(BJ) gave no saddle here that could be followed down to both sides, so for this barrier the structures and vibrations of the saddle and the reactants are ωB97M-V's.", "In enthalpy the saddle lies below the separate products, so parting those takes more than this barrier."], "from_the_separate_reactants_to_the_saddle_without_tunnelling": {"enthalpy_at_298_K_kJ_per_mol": {"ωB97M-V": 170.1, "PBE0-D3(BJ)": 167.1, "r²SCAN-D4": 161.9, "ωB97M(2)": 175.4, "CCSD(T)": 178.4}, "agreement": "The 5 values agree on its sign. They span 17 kJ/mol, or 10% of ωB97M-V's.", "its_parts_kJ_per_mol": {"ωB97M-V electronic energy": 183.7, "spin–orbit shift": 0.0, "ωB97M-V zero-point energy": -13.2, "heating to 298 K": -0.5}, "ωB97M-V_entropy_at_298_K_J_per_mol_K": -5, "ωB97M-V_Gibbs_energy_at_1_bar_kJ_per_mol": {"298 K": 171, "500 K": 172, "700 K": 173}, "D3(BJ)_dispersion's_part_of_PBE0's_value_kJ_per_mol": -0.3}, "saddle_in_ωB97M-V_with_PBE0's_charges_and_orders": {"imaginary_wavenumber_cm⁻¹": 341, "breaking": [{"bond": "C–H", "length_Å": 1.871, "order": 0.12}, {"bond": "B–C", "length_Å": 1.75, "order": 0.59}], "forming": [{"bond": "B–H", "length_Å": 1.223, "order": 0.79}], "moving_hydrogen's_intrinsic_charge_e": 0.1, "centre's_intrinsic_charge_e": -0.38, "atoms_Å": "B 0.000 0.000 0.000; H -1.147 -0.007 0.336; H 0.432 -0.772 -0.803; C 0.954 1.587 0.256; C 0.231 1.571 -0.735; H 1.635 1.831 1.037; H 0.680 -0.102 1.012; H -0.242 1.917 -1.625"}}, "rates": {"method": "Transition-state theory for this one path, with no tunnelling or recrossing. It's capped where the step or its reverse would outrun the collisions of hard spheres 5 Å across. It's the forward rate alone, in the high-pressure limit, so a small molecule at a reactor's pressure can be far slower, and a surface far faster. The rates aren't checked against measurements, and an error of 10 kJ/mol changes one 8-fold at 300 °C. The methods share their entropies, whose error can be tenfold too, and isn't in the spread.", "200 °C": {"log10_of_the_rate_per_s": {"ωB97M-V": -6.2, "PBE0-D3(BJ)": -8.8, "r²SCAN-D4": -7.8, "ωB97M(2)": -6.6, "CCSD(T)": -6.9}, "spread_across_methods_in_powers_of_ten": 2.6, "in_ωB97M-V": {"set_by": "the products' parting", "ΔH_kJ_per_mol": 209, "log10_of_the_prefactor_of_exp(−ΔH/RT)_per_s": 16.8}}, "300 °C": {"log10_of_the_rate_per_s": {"ωB97M-V": -2.6, "PBE0-D3(BJ)": -4.4, "r²SCAN-D4": -3.6, "ωB97M(2)": -3.1, "CCSD(T)": -3.4}, "spread_across_methods_in_powers_of_ten": 1.7, "in_ωB97M-V": {"set_by": "the saddle", "ΔH_kJ_per_mol": 171, "log10_of_the_prefactor_of_exp(−ΔH/RT)_per_s": 12.9}}, "400 °C": {"log10_of_the_rate_per_s": {"ωB97M-V": -0.3, "PBE0-D3(BJ)": -1.3, "r²SCAN-D4": -0.6, "ωB97M(2)": -0.7, "CCSD(T)": -0.9}, "spread_across_methods_in_powers_of_ten": 1.0, "in_ωB97M-V": {"set_by": "the saddle", "ΔH_kJ_per_mol": 170, "log10_of_the_prefactor_of_exp(−ΔH/RT)_per_s": 13.0}}}, "species": [{"species": "BH2(vinyl)", "name": "vinylborane", "formula": "C2H5B", "spin": "singlet", "starts_relaxed": {"by the learned potential": 32, "by DFT, until clearly higher": 3}, "in_PBE0-D3(BJ)": {"bonds_to_the_centre": [{"ligand": "H", "count": 2, "distances_Å": {"B–H": 1.198}, "bond_order": 0.98, "relaxed_force_constant_N_per_m": 368, "ligand's_intrinsic_charge_e": 0.01}, {"ligand": "vinyl", "count": 1, "distances_Å": {"B–C": 1.534}, "bond_order": 1.11, "relaxed_force_constant_N_per_m": 435, "ligand's_intrinsic_charge_e": -0.05}], "angles_degrees": {"C–B–H": [119, 122], "H–B–H": [119]}, "centre's_charge_e": {"intrinsic": 0.01, "Bader": 1.94}, "dipole_moment_D": 1.33, "highest_filled_level_eV": -8.51, "orbital_gap_eV": 6.41, "zero_point_energy_kJ_per_mol": 164.7, "entropy_at_298_K_J_per_mol_K": 265, "strongest_harmonic_infrared_bands_[cm⁻¹,km/mol]": [[1044, 48], [1449, 57], [1661, 53], [2572, 122], [2653, 141]], "atoms_Å": "B 0.000 0.000 0.000; H 0.127 0.620 1.017; H -1.068 -0.034 -0.536; C 2.403 -0.672 0.053; C 1.221 -0.730 -0.573; H 2.512 -0.107 0.974; H 3.294 -1.172 -0.317; H 1.163 -1.308 -1.493"}}, {"species": "BH3", "name": "borane", "formula": "H3B", "spin": "singlet", "starts_relaxed": {"by the learned potential": 16, "by DFT, until clearly higher": 3}, "in_PBE0-D3(BJ)": {"bonds_to_the_centre": [{"ligand": "H", "count": 3, "distances_Å": {"B–H": 1.193}, "bond_order": 1.0, "relaxed_force_constant_N_per_m": 381, "ligand's_intrinsic_charge_e": 0.03}], "angles_degrees": {"H–B–H": [120]}, "centre's_charge_e": {"intrinsic": -0.08, "Bader": 1.89}, "dipole_moment_D": 0.0, "highest_filled_level_eV": -9.92, "orbital_gap_eV": 7.94, "zero_point_energy_kJ_per_mol": 68.6, "entropy_at_298_K_J_per_mol_K": 188, "strongest_harmonic_infrared_bands_[cm⁻¹,km/mol]": [[1148, 78], [1192, 23], [2695, 246]], "atoms_Å": "B 0.000 0.000 0.000; H 0.316 -0.720 -0.897; H -0.012 1.182 -0.160; H -0.305 -0.462 1.056"}}, {"species": "C2H2", "name": "acetylene", "formula": "C2H2", "smiles": "C#C", "spin": "singlet"}], "run_times": ["search over shapes, conformers and spins, with the learned potential OrbMol-v2, 3 runs (4 to 8 atoms): 13 to 26 s each on 4 vCPUs (AMD EPYC, Intel Xeon).", "PBE0-D3(BJ) relaxations and vibrations, in the DFT code, 3 runs (4 to 8 atoms): 7 to 32 s each on 4 vCPUs (AMD EPYC).", "single points in four functionals, with PBE0's charges and bond orders, in the DFT code, 5 runs (4 to 8 atoms): 12 to 27 s each on 4 vCPUs (AMD EPYC).", "CCSD(T) in a triple-zeta basis, and MP2 in a quadruple-zeta one, in the DFT code, 3 runs (8 atoms): 13 s each on 8 vCPUs (AMD EPYC).", "CCSD(T) in a triple-zeta basis, and MP2 in a quadruple-zeta one, in the DFT code, 2 runs (4 atoms): 3 to 8 s each on 4 vCPUs (AMD EPYC).", "search for the saddle point, with the learned potential OrbMol-v2 (8 atoms): 67 s on 4 vCPUs (AMD EPYC).", "PBE0-D3(BJ) saddle search and vibrations, in the DFT code (8 atoms): 77 s on 4 vCPUs (AMD EPYC).", "ωB97M-V saddle search, relaxations and vibrations, in the DFT code (8 atoms): 154 s on 4 vCPUs (AMD EPYC)."]}